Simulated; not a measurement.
{"material": "amorphous Ge₂₂Se₇₈", "family": "infrared chalcogenide glasses", "design": {"base": "Se", "second": "Ge", "second_percent": 22, "third": null, "third_percent": 0, "fourth": null, "fourth_percent": 0}, "nominal_atomic_percent": {"Ge": 22.0, "Se": 78.0}, "method": "One cell of this glass, which learned potentials quenched from the melt and DFT then relaxed. One cell's values scatter about the glass's. The melts were cooled under a load, which was chosen to bring six trial glasses near their measured densities. So fast a quench leaves more disorder than a real glass has, and the composition may really crystallise or unmix. VASP then calculated the cells in r²SCAN+rVV10 at one k-point, without spin. A learned potential proposes how the ions follow a strain or a field, and directions in which it slides are pinned. That can leave one cell's modulus a fifth too high. The moduli are Voigt's averages, an upper bound. Neighbours are counted within 0.4 Å of the sum of their covalent radii but not across four-membered rings, and their means are over the atoms. The mean bond length averages each kind of bond's median. The formation energy is from the elements' crystals and molecules, with no correction. The electrons' responses are plain r²SCAN's. The spectrum is of independent electrons on a finer mesh, with the empty bands raised by HSE06's shift. Tauc's line is fitted where α is 100,000 to 400,000 per cm. The index is at 1550 nm, from that spectrum alone. The index leaves out the defects' absorption, below the Tauc gap or under 0.25 eV in r²SCAN. A nearly gapless cell's index can be a fifth from the others'.", "check_against_measurements": {"summary": "Against measurements on chalcogenide films and glasses, this method's mean error, and its root-mean-square error in a change, were: density 3% low and 4% (32 cases, and 1 with no value); Young's modulus 14% low and 20% (32 cases); index 7% high and 11% (18 cases); dielectric constant κ 4% high and 24% (8 cases, and 2 with no value); Tauc gap 22% low and 29% (27 cases). Over amorphous materials of all sorts, they were 1% high and 2% for 50 bond lengths, and 1% high and 13% for 53 coordination numbers. Between like materials the Tauc gap did no better than predicting no change. There were too few cases to judge dielectric constant κ. No formation energy or thermal conductivity was compared.", "properties": {"density": {"bar": "met", "least_change_taken_as_resolved": "10%"}, "Young's modulus": {"bar": "missed, with an error in a change of 20%, against a bar of 13% and 44% for predicting no change", "least_change_taken_as_resolved": "22%"}, "refractive index": {"bar": "missed, with an error in a change of 11%, against a bar of 3.5% and 22% for predicting no change", "least_change_taken_as_resolved": "13%"}, "mean bond length": {"bar": "missed, with an error in a change of 2.7% among films, against a bar of 2% and 22% for predicting no change", "least_change_taken_as_resolved": "4%"}, "mean coordination number": {"bar": "missed, with an error in a change of 13% (15% among films), against a bar of 10% and 69% for predicting no change", "least_change_taken_as_resolved": "17%"}}, "failed": {"Tauc gap, between like materials": "an error in a change of 29%, against a bar of 9% and 24% for predicting no change"}}, "atoms_in_the_cell": {"Ge": 22, "Se": 78}, "density_g_per_cm3": 4.156, "youngs_modulus_gpa": 13.54, "mean_coordination": 2.44, "mean_bond_length_angstrom": 2.379, "formation_energy_ev_per_atom": -0.108, "static_dielectric_constant": 7.754, "refractive_index": 2.467, "tauc_gap_ev": 1.726, "bulk_modulus_gpa": 10.328, "shear_modulus_gpa": 5.283, "electronic_dielectric_constant": 6.06, "hse06_gap_between_levels_at_gamma_ev": 1.996, "failures": [], "structure_from_the_learned_potential": {"cubic_cell_side_angstrom": 14.626, "positions_angstrom": {"Ge": [[14.487, 10.294, 13.64], [7.178, 9.541, 7.547], [0.457, 2.018, 2.742], [2.957, 8.34, 12.945], [7.322, 1.996, 5.013], [8.821, 3.873, 9.373], [8.727, 6.49, 0.677], [4.311, 1.267, 6.645], [6.514, 4.079, 2.112], [2.56, 9.637, 3.484], [12.635, 7.515, 3.884], [1.977, 5.144, 11.464], [9.013, 13.275, 14.396], [11.455, 10.585, 13.294], [4.188, 8.142, 6.273], [12.729, 2.069, 0.382], [13.449, 0.561, 7.964], [10.436, 1.782, 6.825], [6.136, 13.898, 12.351], [9.17, 7.247, 8.795], [12.675, 4.564, 3.161], [3.787, 6.266, 4.01]], "Se": [[10.749, 14.094, 6.168], [0.307, 2.931, 0.574], [1.977, 7.406, 2.927], [10.236, 9.191, 9.686], [10.529, 5.345, 8.539], [6.961, 1.829, 2.674], [10.611, 5.321, 14.336], [1.932, 1.754, 6.536], [12.012, 2.242, 12.757], [3.603, 6.053, 12.888], [9.037, 3.747, 11.726], [13.133, 10.014, 11.7], [12.91, 14.369, 0.778], [5.558, 3.221, 6.063], [11.462, 5.689, 4.86], [8.54, 7.868, 6.608], [8.988, 1.614, 8.696], [12.823, 9.033, 6.814], [6.789, 6.19, 13.944], [14.025, 14.154, 11.271], [2.268, 9.528, 10.979], [4.172, 4.546, 2.428], [9.373, 3.184, 5.244], [8.12, 5.689, 2.854], [8.637, 0.975, 14.08], [5.639, 7.677, 4.424], [14.384, 5.186, 12.289], [7.4, 11.889, 2.54], [12.254, 14.147, 9.729], [5.054, 9.287, 13.594], [9.489, 13.024, 2.076], [4.378, 10.512, 2.176], [13.233, 6.481, 1.847], [3.85, 13.722, 9.547], [4.517, 2.664, 12.337], [5.677, 12.547, 10.417], [2.785, 11.624, 11.933], [3.091, 6.008, 6.287], [5.118, 8.663, 8.367], [2.732, 1.436, 3.239], [9.616, 9.069, 13.148], [11.955, 10.676, 5.404], [4.307, 0.538, 13.322], [7.345, 6.707, 10.208], [14.147, 1.8, 11.869], [2.142, 14.077, 4.344], [6.823, 3.889, 14.392], [8.272, 10.503, 9.477], [1.119, 8.451, 14.437], [7.334, 14.436, 5.863], [1.947, 6.562, 9.482], [12.558, 2.697, 7.363], [6.904, 12.254, 13.899], [10.742, 12.807, 12.822], [1.129, 12.292, 13.544], [13.756, 4.513, 10.117], [14.561, 3.702, 4.304], [9.1, 8.842, 0.828], [14.434, 8.189, 5.282], [5.003, 14.12, 5.206], [1.113, 0.811, 8.594], [0.728, 11.099, 2.991], [12.768, 10.479, 0.645], [4.954, 1.073, 8.898], [8.102, 10.417, 4.176], [13.578, 0.136, 2.996], [13.106, 13.886, 6.025], [2.869, 3.07, 10.663], [8.018, 0.653, 11.836], [6.641, 11.163, 5.934], [10.217, 5.786, 12.127], [14.238, 6.556, 9.062], [5.21, 8.541, 1.185], [2.14, 12.821, 2.302], [6.734, 4.908, 8.83], [11.104, 9.337, 3.635], [11.276, 2.986, 2.065], [2.796, 9.99, 5.821]]}}, "structure_relaxed_by_dft": {"cubic_cell_side_angstrom": 14.58, "positions_angstrom": {"Ge": [[14.373, 10.245, 13.699], [7.223, 9.48, 7.523], [0.399, 1.972, 2.629], [2.976, 8.42, 12.907], [7.316, 1.866, 4.902], [8.853, 3.821, 9.299], [8.861, 6.42, 0.8], [4.295, 1.237, 6.522], [6.511, 4.011, 2.08], [2.516, 9.571, 3.55], [12.617, 7.462, 3.903], [2.113, 5.271, 11.328], [8.934, 13.307, 14.35], [11.302, 10.593, 13.452], [4.223, 8.091, 6.312], [12.621, 2.088, 0.237], [13.492, 0.468, 7.861], [10.427, 1.64, 6.814], [6.084, 13.991, 12.305], [9.253, 7.164, 8.682], [12.593, 4.533, 3.07], [3.836, 6.194, 4.042]], "Se": [[10.769, 13.842, 6.449], [0.267, 2.927, 0.478], [2.028, 7.331, 2.946], [10.335, 9.117, 9.53], [10.581, 5.233, 8.389], [6.927, 1.732, 2.563], [10.799, 5.638, 14.131], [1.952, 1.879, 6.487], [12.015, 2.32, 12.535], [3.738, 6.161, 12.767], [8.971, 3.837, 11.671], [12.923, 9.891, 11.832], [12.755, 14.339, 0.68], [5.598, 3.171, 5.957], [11.37, 5.638, 4.789], [8.535, 7.81, 6.519], [8.975, 1.532, 8.68], [12.776, 8.645, 6.976], [6.891, 6.296, 14.034], [13.953, 13.977, 11.193], [2.251, 9.685, 10.993], [4.176, 4.502, 2.426], [9.429, 2.955, 5.125], [8.159, 5.513, 2.933], [8.635, 1.067, 14.025], [5.668, 7.63, 4.453], [14.52, 5.009, 12.241], [7.388, 11.858, 2.525], [12.25, 13.968, 9.566], [5.037, 9.412, 13.616], [9.481, 13.005, 2.053], [4.296, 10.559, 2.279], [13.227, 6.485, 1.829], [3.826, 13.717, 9.528], [4.69, 2.85, 11.939], [5.619, 12.527, 10.446], [2.739, 11.741, 12.041], [3.153, 5.925, 6.324], [5.155, 8.669, 8.404], [2.66, 1.29, 3.111], [9.186, 9.484, 13.68], [11.923, 10.437, 5.76], [4.264, 0.818, 13.073], [7.409, 6.64, 10.098], [14.143, 1.677, 11.727], [1.955, 13.998, 4.318], [6.821, 3.969, 14.307], [8.343, 10.391, 9.468], [1.145, 8.442, 14.429], [7.254, 14.236, 5.705], [1.868, 6.816, 9.459], [12.53, 2.598, 7.295], [6.742, 12.408, 13.965], [10.582, 12.733, 12.706], [0.996, 12.291, 13.63], [13.834, 4.471, 10.052], [14.474, 3.637, 4.222], [9.182, 8.736, 1.319], [14.416, 7.983, 5.366], [4.932, 13.998, 5.108], [1.174, 0.876, 8.528], [0.563, 10.915, 3.158], [12.7, 10.53, 0.796], [5.008, 1.028, 8.757], [8.048, 10.352, 4.156], [13.369, 0.196, 2.907], [13.061, 13.738, 5.926], [3.054, 3.314, 10.305], [8.037, 0.695, 11.778], [6.505, 11.008, 5.887], [9.94, 6.002, 12.038], [14.092, 6.626, 9.178], [5.21, 8.639, 1.238], [1.785, 12.696, 2.293], [6.774, 4.862, 8.702], [11.114, 9.334, 3.823], [11.175, 3.026, 1.901], [2.785, 9.915, 5.882]]}}, "run_times": ["melt and quench on a learned NEP in LAMMPS, and an anneal on PET-MAD-S 1.6, 6 runs (100 atoms): 655 to 1,110 s each on 4 vCPUs (AMD EPYC, Intel Xeon).", "r²SCAN+rVV10 relaxation in VASP, 6 runs (100 atoms): 579 to 5,581 s each on 16 vCPUs (AMD EPYC, Intel Xeon).", "r²SCAN response to a field in VASP, 4 runs (100 atoms): 1,027 to 1,499 s each on 16 vCPUs (AMD EPYC, Intel Xeon).", "r²SCAN+rVV10 force constants in VASP, 4 runs (100 atoms): 448 to 564 s each on 16 vCPUs (Intel Xeon).", "r²SCAN+rVV10 elastic constants in VASP, 5 runs (100 atoms): 646 to 881 s each on 16 vCPUs (AMD EPYC, Intel Xeon).", "HSE06 levels in VASP, 4 runs (100 atoms): 151 to 216 s each on 16 vCPUs (AMD EPYC, Intel Xeon).", "r²SCAN optical spectrum in VASP, 4 runs (100 atoms): 406 to 620 s each on 16 vCPUs (AMD EPYC, Intel Xeon)."]}